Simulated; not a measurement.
{"formula": "Ba2PdGa10", "space_group": "I4/mmm", "property": "surface energy and work function", "of": {"face": "(1 0 0)", "termination": "Ba2PdGa10, with Ba2PdGa10 at 2.25 Å beneath it as cut"}, "method": {"name": "r²SCAN on a slab", "program": "dft", "known_error": "In our r²SCAN tests, work functions were 0.2 eV too low on average and up to 0.7 (37 faces of 16 crystals), and five elements' mean surface energies within 21% of measurement; compounds' are untested."}, "notes": ["The surface stress is rough: in our test on one face of a metal, it went from 0.8 to 1.9 N/m with the mesh and the thickness.", "The cut breaks 19.8 Ba–Ga (3.41 to 3.57 Å), 16.5 Ga–Ga (2.65 to 3.18 Å) and 3.3 Pd–Ga (2.61 Å) bonds per nm², for the two new faces together.", "The slab is bare and stoichiometric. A learned potential (PET-OMat) chose its cut and starting positions, from which r²SCAN relaxed it. A reconstruction may have been missed, and no other thickness was tried."], "values": {"surface_energy_J_per_m2": 0.8, "work_function_eV": 3.7, "tensile_surface_stress_averaged_over_directions_N_per_m": 1.5, "outer_atoms_move_out_from_slab_middle_A": {"Pd": -0.17, "Ga": {"least": -0.09, "greatest": 0.14}, "Ba": 0.13}}, "structure": {"cell": {"a": 4.496, "c": 27.009}, "sites": [["Ba", "4e", 0, 0, 0.1474], ["Pd", "2a", 0, 0, 0], ["Ga", "4d", 0, 0.5, 0.25], ["Ga", "4e", 0, 0, 0.3024], ["Ga", "4e", 0, 0, 0.3987], ["Ga", "8g", 0, 0.5, 0.0491]], "relaxed_in": "r²SCAN", "starting_structure": "a guess, made by putting other elements into another crystal's structure, and relaxing or resizing it with learned potentials", "slab": {"atoms": 65, "thickness_A": 11.2, "surface_cell": {"a": 4.5, "b": 27.01, "gamma": 90.0}}}, "ground_state": {"method": "r²SCAN", "program": "dft", "energy_above_hull_meV_per_atom": 2, "magnetic_order": "none"}, "run_times": {"this_property": ["The learned potential PET-OMat, first guess at the structure, which DFT may not use (13 atoms): 10 s on 4 vCPUs (AMD EPYC).", "The learned potential PET-OMat, screening and relaxations of candidate slabs, 4 runs: from 33 s (at most 112 atoms, 1 face) to 4.2 min (at most 112 atoms, 13 faces) on 16 vCPUs, summing to 8.6 min.", "r²SCAN relaxation in a fixed cell, 6 runs (cell with vacuum): from 23 s (13 atoms, 81 k-points, 4 steps) to 2.8 min (78 atoms, 15 k-points, 5 steps) on 16 vCPUs, summing to 8.0 min.", "r²SCAN single point, 10 runs: from 39 s (26 atoms, 81 k-points, cell with vacuum) to 3.0 min (78 atoms, 28 k-points, cell with vacuum) on 16 vCPUs, summing to 16 min.", "r²SCAN single point (13 atoms, 169 k-points, cell with vacuum): 31 s on 4 vCPUs (AMD EPYC).", "Together these used 8.6 vCPU-hours.", "These runs were for 6 cuts of its faces together."]}}